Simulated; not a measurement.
{"film": "hydrogenated amorphous silicon nitride (SiN:H) with 20% H", "guest": "K", "charge": "0", "method": "Plane-wave PAW DFT in our DFT code, at Γ, in fixed periodic cells with one added atom of the guest. Many starts were proposed by a learned potential, and r²SCAN found every structure here, with a cutoff of 330 eV, coarse grids and a held total spin. Energies are single points at those structures, with a free spin and the program's search for lower electronic states, in r²SCAN, r²SCAN+rVV10 and PBEsol at 570 eV, and in HSE06 and DD-PBE0 at 510 eV. (The cutoffs are smooth, and the program's warnings quote their upper ends, 10% higher.) Another method may prefer another site, spin or path than r²SCAN's. DD-PBE0 is PBE0 with 1/ε∞ of exact exchange, here 0.28. A full shell with a wide gap was tested for a magnetic state only in r²SCAN. There is no spin–orbit coupling, and no thermal or zero-point term. A cell's highest filled and lowest empty Kohn–Sham levels are given where they lie at the guest, shifted for its images, which can put them outside the gap.", "cells": "The film is modelled by 5 periodic cells, with no surface, which were chosen from 12 for a low energy and a wide gap. Each was built from chosen groups, with no dangling bond, by Wooten, Winer and Weaire's bond switching on our own rough springs, at a chosen 2.5 g/cm³, so its chemistry is assumed, and a deposited film has more defects. The learned potential PET-MAD-S 1.6 then relaxed each, with or without a brief anneal, and kept whichever of 40 or more local disturbances lowered it, and r²SCAN+rVV10 relaxed it to zero stress. This record uses 4 of them. Once relaxed, the fourth has one twofold N.", "check_against_measurements": "This film and charge haven't been checked. In the method's main check, which it missed, singly charged ions' barriers in SiO₂ and As₂Se₃ were about a quarter too low. Six looser comparisons were from 56% too low to 31% too high, and four disputed or doubtful measurements were missed by factors of 2 to 9.", "known_errors": "Cells' barriers scatter by a median 21% of their mean. A missed chain leaves a barrier too high, and a missed site too low. Searched twice as hard from another seed, 11 barriers under 2.8 eV moved by a mean of 7% (37% at worst). Higher ones are usually too high: 11 moved by a mean of 12% (39% at worst), mostly downwards. The RPA, at r²SCAN's structures, differed from 113 full shells' barriers by a mean of 4%, and VASP's r²SCAN from 14 barriers by 1%. In cells four times as large, 9 barriers at charge +1 moved by a mean of 1.4%, and 3 other saddles weren't found again. Real films have rarer and deeper traps, and other defects, than a few small cells do.", "film_alone": {"atoms_in_a_cell": {"Si": 44, "N": 62, "H": 26}, "density_g_per_cm3": 2.55, "r²SCAN_permittivity_at_Γ_as_a_median_of_three_cells": {"static": 6.71, "optical": 3.53}, "gap_at_Γ_eV": {"r²SCAN": 4.3, "r²SCAN+rVV10": 4.19, "PBEsol": 3.71, "HSE06": 5.17, "DD-PBE0": 6.19}, "flaws_summed_over_these_cells": {"N with 4 bonds": 1, "N with 2 bonds": 1}}, "definitions": "A cell's barrier is the highest top on the lowest chain of hops found that takes the guest from its lowest site to a site at least 10 Å away, and counts from the lowest site. The search, in r²SCAN, pulled the guest from the low sites in many directions, ran elastic bands between some of them, converged the saddles that mattered, and relaxed to both sides of each. The other methods were run only at the first site and r²SCAN's one or two highest tops, so they can miss their own highest. It's that atom's own barrier, with no field and no other defect. The charge is the whole cell's, and the barrier has no correction for its images. The film's strain energy is that of its atoms as they stand, with the guest taken away, over the untouched film. Its lasting change compares the last site with the first, each emptied and relaxed. Two of the film's atoms count as bonded up to 0.33 Å over their covalent radii's sum, unless both are Si, Ge, B or P and they share two or more N, O or C neighbours. A bond is listed as broken or made only if their distance also changes by over 0.5 Å, and a metal's contacts with metals, Si or Ge aren't listed.", "this_charge's_mean_energy_over_the_stablest_at_mid-gap_eV": {"r²SCAN": 0.49, "HSE06": 0.82}, "methods_spread_percent_of_r²SCAN's": 8, "methods_agree_on_the_cells'_order": true, "rates": {"about": "log₁₀ of the rate a second of such a move, from each method's mean barrier, with an assumed prefactor of 10¹³ a second, no field, and the film and the charge unchanged. An error of 0.2 eV is 1.5 powers of ten at 400 °C.", "100 °C": {"r²SCAN": -19.3, "r²SCAN+rVV10": -19.5, "PBEsol": -16.8, "HSE06": -18.3, "DD-PBE0": -18.2, "r²SCAN's_slowest_and_fastest_cells": [-33.1, -8.1]}, "400 °C": {"r²SCAN": -4.9, "r²SCAN+rVV10": -5.0, "PBEsol": -3.5, "HSE06": -4.4, "DD-PBE0": -4.3, "r²SCAN's_slowest_and_fastest_cells": [-12.6, 1.3]}}, "by_cell": {"cell 1": {"search": "222 pulls and 6 bands met 49 sites and 12 converged saddles, in 6,160 force calls, of which the last 3,854 gained little or nothing.", "r²SCAN": {"lowest_site": {"film's_bonds_changed": {"broken": {"Si–N": 1}}, "neighbours_Å": "H 2.69, H 2.72, N 2.80, N 2.90, H 2.92, N 2.95, N 3.28", "guest's_Bader_charge_e": 0.86, "cell's_moment_μB": 1.0, "film's_strain_energy_eV": 2.51, "atoms_within_3.6_Å_of_the_guest_xyz": "H 0.07 0.09 -2.69; H 1.74 0.41 2.05; N 0.34 -2.58 1.02; N -2.12 1.26 -1.52; H 2.43 1.41 -0.79; N 0.48 1.03 -2.71; N -1.40 2.44 0.87; H -0.70 2.92 0.31; H -2.31 -1.60 1.17; H -0.56 -2.65 1.49; N 3.12 -0.96 0.31; Si -0.90 2.14 -2.46; Si -2.74 2.06 -0.11; N -1.00 -2.96 -1.49; Si 0.39 -3.42 -0.50; H 2.58 2.19 0.87; H -3.09 0.49 1.56; Si 3.38 0.29 -0.88; Si 2.84 -0.57 1.99; N 1.81 -2.75 -1.33"}, "highest_top": {"distance_from_the_lowest_site_Å": 9.2, "film's_bonds_changed_since_then": "none", "neighbours_Å": "H 2.20, H 2.33, H 2.36, N 2.37, H 2.65, N 2.66, N 2.75, N 3.08", "guest's_Bader_charge_e": 0.79, "cell's_moment_μB": 1.0, "film's_strain_energy_eV": 3.17, "atoms_within_3.6_Å_of_the_guest_xyz": "H -1.09 0.84 1.72; H -1.40 0.87 -1.65; H -0.76 -1.35 1.79; N 1.57 -0.17 -1.77; H 2.00 0.35 1.69; N 1.21 0.44 2.33; N -2.64 -0.75 0.09; H 1.71 0.81 -2.00; Si 0.25 -0.92 2.77; Si -2.49 0.46 1.50; Si -2.60 0.02 -1.49; Si 2.80 -0.85 -0.76; N 2.15 -2.20 0.10; N 3.39 0.38 0.25"}, "hops": [{"top_eV": 0.92, "neighbours_at_the_top_Å": "H 2.38, H 2.42, H 2.47, H 2.73, H 2.76, N 2.93", "next_site_eV": 0.71, "neighbours_there_Å": "H 2.44, H 2.56, H 2.65, H 2.73, N 2.84, N 2.85", "guest_moves_Å": 4.9, "film's_largest_move_Å": 0.8, "lesser_sites_passed": 1}, {"top_eV": 1.66, "neighbours_at_the_top_Å": "H 2.29, N 2.54, N 2.85, H 2.89, N 2.89, N 2.99", "next_site_eV": 0.48, "neighbours_there_Å": "H 2.25, N 2.66, N 2.75, N 2.94, N 3.00, N 3.04", "guest_moves_Å": 4.6, "film's_largest_move_Å": 1.1, "lesser_sites_passed": 2}, {"top_eV": 0.73, "neighbours_at_the_top_Å": "H 2.16, N 2.65, N 2.67, N 2.74, N 2.98", "next_site_eV": 0.57, "neighbours_there_Å": "H 2.43, N 2.59, H 2.77, N 2.85, N 2.89, Si 2.98, N 2.98, N 3.00, N 3.16", "guest_moves_Å": 2.2, "film's_largest_move_Å": 0.9, "lesser_sites_passed": 1}, {"top_eV": 2.16, "neighbours_at_the_top_Å": "H 2.20, H 2.33, H 2.36, N 2.37, H 2.65, N 2.66, N 2.75, N 3.08", "next_site_eV": 0.69, "neighbours_there_Å": "H 2.49, H 2.56, H 2.63, H 2.63, H 2.63, H 2.83, H 2.87, N 3.26", "guest_moves_Å": 4.5, "film's_largest_move_Å": 0.8}], "film's_bonds_changed_at_the_end": "none", "lasting_change_in_the_film_eV": 0.0}}, "cell 2": {"search": "331 pulls and 19 bands met 59 sites and 25 converged saddles, in 10,363 force calls, of which the last 3,860 gained little or nothing.", "r²SCAN": {"lowest_site": {"film's_bonds_changed": {"broken": {"Si–N": 1}, "made": {"Si–N": 1}}, "neighbours_Å": "H 2.51, N 2.68, N 2.75, N 2.75, N 2.78, N 2.96, N 3.01, N 3.16, N 3.23", "guest's_Bader_charge_e": 0.82, "cell's_moment_μB": 1.0, "film's_strain_energy_eV": 2.15, "atoms_within_3.6_Å_of_the_guest_xyz": "H 1.70 0.49 -1.78; N -2.54 -0.86 0.05; N 2.18 -1.27 -1.09; N 0.78 2.62 -0.32; N -0.92 -1.72 1.98; N -2.29 1.82 0.45; N 2.38 0.96 1.58; N 1.35 1.10 -2.50; N -2.25 0.64 -2.12; Si 1.61 2.48 1.24; N 1.96 -1.80 1.84; Si -3.01 0.41 1.14; Si -2.81 -0.91 -1.65; N 0.31 -3.13 -1.27; Si 1.29 -2.16 -2.31; H 2.99 -0.79 -1.47; H 3.16 0.97 0.90; Si -2.40 -2.33 1.00; Si 2.83 -2.08 0.36; Si -2.59 2.08 -1.26; Si 0.49 -2.63 2.38; H 0.60 2.70 2.29"}, "highest_top": {"distance_from_the_lowest_site_Å": 10.1, "film's_bonds_changed_since_then": {"broken": {"Si–N": 1}, "made": {"Si–N": 1}}, "neighbours_Å": "H 2.17, H 2.20, H 2.35, H 2.50, N 2.94", "guest's_Bader_charge_e": 0.82, "cell's_moment_μB": 1.0, "guest's_Hirshfeld_moment_μB": 0.03, "film's_strain_energy_eV": 2.17, "atoms_within_3.6_Å_of_the_guest_xyz": "H 1.78 -0.91 -0.83; H -0.63 -1.47 1.51; H -1.80 0.62 -1.38; H 0.94 2.03 1.13; N -1.83 -0.33 -1.79; N 0.14 2.54 0.76; H 0.40 -0.44 2.77; N -1.60 1.04 2.24; H -0.10 2.30 -1.91; N -1.14 -2.27 1.82; Si 3.17 -0.60 -0.46; N -3.22 -1.01 0.61; N 3.25 1.19 -0.19; Si -1.13 2.67 1.90"}, "hops": [{"top_eV": 1.39, "top_is": "the highest point of a pull or a band, as no saddle converged", "neighbours_at_the_top_Å": "H 2.45, H 2.54, N 2.61, N 2.62, N 2.66, N 2.72, N 2.94, N 3.24", "next_site_eV": 0.01, "neighbours_there_Å": "H 2.48, N 2.69, N 2.75, N 2.75, N 2.75, N 2.94, N 2.98, N 3.20, N 3.21", "guest_moves_Å": 0.1, "film's_largest_move_Å": 1.5}, {"top_eV": 1.46, "neighbours_at_the_top_Å": "H 2.17, N 2.52, N 2.57, H 2.77, N 2.79, N 3.12, N 3.15", "next_site_eV": 0.66, "neighbours_there_Å": "H 2.20, N 2.71, N 2.73, N 2.80, N 2.83, N 3.02, N 3.11", "guest_moves_Å": 5.1, "film's_largest_move_Å": 1.0}, {"top_eV": 1.09, "neighbours_at_the_top_Å": "H 2.20, N 2.71, N 2.78, N 2.78, N 2.79, N 2.99, N 3.10", "next_site_eV": 0.36, "neighbours_there_Å": "H 2.19, N 2.73, N 2.73, N 2.76, N 2.85, N 2.93, N 3.08, N 3.24", "guest_moves_Å": 0.2, "film's_largest_move_Å": 0.5}, {"top_eV": 0.99, "neighbours_at_the_top_Å": "H 2.14, H 2.16, N 2.70, N 2.71, N 2.82, N 2.90, N 2.93, N 3.09", "next_site_eV": 0.81, "neighbours_there_Å": "H 2.23, H 2.36, N 2.69, N 2.75, N 2.84, N 2.86, N 3.01, N 3.18", "guest_moves_Å": 0.1, "film's_largest_move_Å": 2.3}, {"top_eV": 1.48, "neighbours_at_the_top_Å": "N 2.45, N 2.46, N 2.97, N 3.03", "next_site_eV": 0.64, "neighbours_there_Å": "H 2.33, H 2.62, N 2.67, N 2.67, N 2.70, N 2.84", "guest_moves_Å": 4.5, "film's_largest_move_Å": 1.4, "lesser_sites_passed": 2}, {"top_eV": 1.56, "neighbours_at_the_top_Å": "H 2.17, H 2.20, H 2.35, H 2.50, N 2.94", "next_site_eV": 1.05, "neighbours_there_Å": "H 2.22, H 2.39, H 2.43, H 2.52, H 2.57, N 2.81, N 3.32", "guest_moves_Å": 2.7, "film's_largest_move_Å": 0.8, "lesser_sites_passed": 1}], "film's_bonds_changed_at_the_end": {"broken": {"Si–N": 1}, "made": {"Si–N": 1}}, "lasting_change_in_the_film_eV": 0.03}}, "cell 3": {"search": "9 paths that a learned potential proposed, 204 pulls and 9 bands met 44 sites and 16 converged saddles, in 7,396 force calls, of which the last 3,825 gained little or nothing.", "r²SCAN": {"lowest_site": {"film's_bonds_changed": "none", "neighbours_Å": "H 2.45, H 2.48, N 2.69, N 2.84, H 2.86, N 2.87, N 2.95, N 3.02, N 3.04, N 3.04, N 3.13, Si 3.20", "guest's_Bader_charge_e": 0.79, "cell's_moment_μB": 1.0, "guest's_Hirshfeld_moment_μB": 0.05, "highest_filled_level": {"over_the_film's_valence_edge_eV": 2.05, "share_on_the_guest": 0.04}, "film's_strain_energy_eV": 1.35, "atoms_within_3.6_Å_of_the_guest_xyz": "H 0.72 1.58 -1.73; H 0.88 -0.78 -2.18; N -0.57 0.83 2.50; N 1.97 -0.59 1.95; H 2.27 1.61 0.64; N -2.72 0.43 0.81; N -1.52 -1.69 1.87; Si -1.97 -0.13 2.23; Si 1.03 0.55 -2.76; N -2.15 0.75 -1.98; N -1.55 2.60 -0.23; N 2.89 -0.48 -0.81; Si 2.98 0.30 0.77; Si -3.02 -0.22 -0.75; N -2.49 -1.81 -0.57; Si -1.03 -2.72 -1.32; Si 0.89 0.08 3.18; H -1.07 -2.20 2.62"}, "highest_top": {"distance_from_the_lowest_site_Å": 7.5, "film's_bonds_changed_since_then": "none", "neighbours_Å": "H 2.20, N 2.38, H 2.46, N 2.53, N 2.65, N 3.03", "guest's_Bader_charge_e": 0.78, "cell's_moment_μB": 1.0, "guest's_Hirshfeld_moment_μB": 0.02, "film's_strain_energy_eV": 2.4, "atoms_within_3.6_Å_of_the_guest_xyz": "H -1.41 -0.12 1.68; N 2.04 0.77 0.96; H -1.54 1.84 0.55; N -0.25 -1.48 -2.04; H 0.05 -2.22 -1.41; N -2.52 -0.17 -0.79; H 2.46 -0.15 1.01; N -1.63 2.18 -0.40; Si -2.68 -0.32 0.92; Si 2.44 1.66 -0.51; Si 1.16 -0.59 -2.74; N 2.05 0.88 -2.05; H -0.60 -1.51 2.61; Si -2.03 -1.17 -2.14; N 0.49 2.65 1.83; Si 1.60 1.50 2.51; H 1.35 -2.85 1.47; Si -2.89 1.44 -1.36"}, "hops": [{"top_eV": 0.86, "neighbours_at_the_top_Å": "H 2.22, H 2.27, N 2.49, N 2.63", "next_site_eV": 0.23, "neighbours_there_Å": "H 2.27, H 2.59, H 2.59, H 2.60, H 2.85, N 2.90, N 3.30", "guest_moves_Å": 3.5, "film's_largest_move_Å": 0.6}, {"top_eV": 2.43, "neighbours_at_the_top_Å": "H 2.20, N 2.38, H 2.46, N 2.53, N 2.65, N 3.03", "next_site_eV": 0.0, "neighbours_there_Å": "H 2.45, H 2.48, N 2.69, N 2.84, H 2.86, N 2.87, N 2.95, N 3.02, N 3.04, N 3.04, N 3.13, Si 3.20", "guest_moves_Å": 7.9, "film's_largest_move_Å": 0.6, "lesser_sites_passed": 4}], "film's_bonds_changed_at_the_end": "none", "lasting_change_in_the_film_eV": 0.0}}, "cell 4": {"search": "9 paths that a learned potential proposed, 621 pulls (51 of them drawing together atoms of the film that had lost a bond) and 25 bands met 178 sites and 56 converged saddles, in 22,855 force calls, of which the last 7,425 gained little or nothing. It had gone on from a lower site that was found after it first ended.", "r²SCAN": {"lowest_site": {"film's_bonds_changed": {"broken": {"Si–N": 3}, "made": {"Si–N": 2}}, "neighbours_Å": "H 2.49, N 2.68, N 2.72, H 2.72, H 2.77, N 2.85, N 2.90, N 3.09", "guest's_Bader_charge_e": 0.84, "cell's_moment_μB": 1.0, "guest's_Hirshfeld_moment_μB": 0.01, "highest_filled_level": {"over_the_film's_valence_edge_eV": 0.7, "share_on_the_guest": 0.0}, "lowest_empty_level": {"over_the_film's_valence_edge_eV": 2.92, "share_on_the_guest": 0.01}, "film's_strain_energy_eV": 2.12, "atoms_within_3.6_Å_of_the_guest_xyz": "H 0.37 0.02 -2.46; N 2.62 0.54 0.13; N -0.56 -2.48 0.96; H 1.82 -1.64 -1.18; H -1.28 -2.41 0.24; H -1.73 1.62 1.43; N 1.64 -0.60 2.25; N 1.16 2.30 -1.34; N -1.26 -0.47 2.78; Si 0.86 1.40 -2.79; Si 0.38 0.08 3.24; Si 2.62 2.05 -0.39; H 0.28 1.54 3.04; Si 3.02 0.33 1.70; Si -2.40 0.80 2.47; Si -1.48 -2.16 2.40"}, "highest_top": {"distance_from_the_lowest_site_Å": 10.1, "film's_bonds_changed_since_then": {"broken": {"Si–N": 1}, "made": {"Si–N": 2}}, "neighbours_Å": "H 2.38, H 2.41, N 2.44, N 2.49, Si 2.69, N 2.74", "guest's_Bader_charge_e": 0.78, "cell's_moment_μB": 1.0, "film's_strain_energy_eV": 4.0, "atoms_within_3.6_Å_of_the_guest_xyz": "H -0.63 2.30 0.13; H -0.17 0.84 2.26; N -0.15 -0.40 -2.40; N 0.37 2.41 0.28; N 1.14 -1.59 1.54; Si -0.33 -2.34 1.29; N -0.87 -2.55 -0.46; Si 0.73 1.94 1.88; Si -0.51 -2.13 -2.16; H -2.85 -0.55 -1.31; N -1.97 -1.69 2.06; N 2.36 1.52 1.80; Si 1.31 0.36 -3.07; Si -1.53 0.50 -2.98; N -2.90 0.18 -2.02; Si 1.10 3.21 -1.19"}, "hops": [{"top_eV": 2.28, "neighbours_at_the_top_Å": "H 2.10, H 2.32, N 2.41, N 2.70, N 3.26", "next_site_eV": 1.04, "neighbours_there_Å": "H 2.21, H 2.52, N 2.55, H 2.58, H 2.61, N 2.92, N 2.98, N 3.24", "guest_moves_Å": 7.5, "film's_largest_move_Å": 1.6, "lesser_sites_passed": 4}, {"top_eV": 2.39, "neighbours_at_the_top_Å": "H 2.21, H 2.52, H 2.52, N 2.52, N 2.77, N 2.94, N 3.02", "next_site_eV": 2.02, "neighbours_there_Å": "H 2.21, H 2.52, N 2.52, H 2.53, N 2.76, N 2.96, N 3.05", "guest_moves_Å": 0.1, "film's_largest_move_Å": 1.8, "lesser_sites_passed": 1}, {"top_eV": 2.91, "neighbours_at_the_top_Å": "H 2.32, N 2.47, H 2.61, N 2.82, H 2.91, N 2.96", "next_site_eV": 1.34, "neighbours_there_Å": "N 2.50, H 2.52, N 2.52, N 2.70, N 2.81, N 2.85, N 3.15, N 3.16", "guest_moves_Å": 2.9, "film's_largest_move_Å": 1.9, "lesser_sites_passed": 1}, {"neighbours_at_the_top_Å": "H 2.38, H 2.41, N 2.44, N 2.49, Si 2.69, N 2.74", "next_site_eV": 1.28, "neighbours_there_Å": "H 2.58, H 2.75, H 2.80, H 2.89, H 2.91", "guest_moves_Å": 7.1, "film's_largest_move_Å": 1.6}], "film's_bonds_changed_at_the_end": {"broken": {"Si–N": 1}, "made": {"Si–N": 2}}, "lasting_change_in_the_film_eV": -0.53}}}, "doubts": ["Some of these results are doubtful; see the notes after them."], "notes_on_the_results": {"doubts": ["At the lowest site in cell 1, in r²SCAN, r²SCAN+rVV10, PBEsol, HSE06 and DD-PBE0, much of the spin lies in the film, away from the guest.", "At the highest top in cell 1, in r²SCAN, r²SCAN+rVV10, PBEsol, HSE06 and DD-PBE0, much of the spin lies in the film, away from the guest.", "At the lowest site in cell 2, in r²SCAN, r²SCAN+rVV10 and PBEsol, an electron lies in the film, away from the guest.", "At the lowest site in cell 2, in HSE06 and DD-PBE0, much of the spin lies in the film, away from the guest.", "At the highest top in cell 2, in r²SCAN, r²SCAN+rVV10, PBEsol and HSE06, an electron lies in the film, away from the guest.", "At the highest top in cell 2, in DD-PBE0, much of the spin lies in the film, away from the guest.", "In the single step over the highest top in cell 2, one of the film's atoms moves 1.9 Å, and the guest only 0.3 Å. That may be what frees the guest, or a lower chain may avoid it.", "At the highest top in cell 3, in r²SCAN, r²SCAN+rVV10 and PBEsol, an electron lies in the film, away from the guest.", "At the highest top in cell 3, in HSE06 and DD-PBE0, much of the spin lies in the film, away from the guest.", "At the highest top in cell 4, in r²SCAN, r²SCAN+rVV10, PBEsol, HSE06 and DD-PBE0, much of the spin lies in the film, away from the guest."]}, "run_times": ["further relaxations at one charge, in r²SCAN at the searches' cutoff, in our DFT code, 4 runs (133 atoms): 63 to 75 s each on one H200.", "a stretch of the search for hops, in r²SCAN at the searches' cutoff, in our DFT code, 5 runs (133 atoms): 473 to 1,856 s each on one H200.", "single points in r²SCAN, with the search for lower states, in our DFT code, 14 runs (132 to 133 atoms): 46 to 1,013 s each on 8 vCPUs (AMD EPYC, AMD EPYC 9755).", "single points in r²SCAN, then r²SCAN+rVV10, then PBEsol, with the search for lower states, in our DFT code, 9 runs (133 atoms): 174 to 358 s each on 8 vCPUs (AMD EPYC, AMD EPYC 9755).", "single points in HSE06, then DD-PBE0, with the search for lower states, in our DFT code, 7 runs (133 atoms): 22 to 43 s each on one H200.", "relaxations of the film with the guest taken out, in r²SCAN at the searches' cutoff, in our DFT code, 5 runs (132 atoms): 132 to 433 s each on 4 vCPUs (AMD EPYC, AMD EPYC 9755, Intel Xeon).", "searches for saddles and their ends with a learned potential, and not DFT, 4 runs (133 atoms): 129 to 269 s each on one shared H100.", "saddles from proposed paths, in r²SCAN at the searches' cutoff, in our DFT code (133 atoms): 129 s on one H200.", "bands that could complete a lower chain, in r²SCAN at the searches' cutoff, in our DFT code, 3 runs (133 atoms): 33 to 119 s each on one H100.", "a stretch of the search for hops, in r²SCAN at the searches' cutoff, in our DFT code, 2 runs (133 atoms): 476 to 2,103 s each on one H100.", "saddles from proposed paths, in r²SCAN at the searches' cutoff, in our DFT code (133 atoms): 259 s on one H100.", "single points in HSE06, then DD-PBE0, with the search for lower states, in our DFT code, 2 runs (133 atoms): 25 to 30 s each on one H100."]}